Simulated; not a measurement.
{"formula": "KLi3Mn4F12", "space_group": "Im-3", "property": "relaxed structure and formation energy", "method": {"name": "r²SCAN+U (U = 1.7 eV on Mn)", "program": "dft", "known_error": "On oxides and halides with a U in our tests, it missed measured formation enthalpies by 0.03 eV per atom and volumes by 1% on average. Its competing phases and elements may have used any of our builds. Put on one zero, their energies agreed within 0.13 meV per atom in nine of ten, but about one magnetic run in fifty ended in another state."}, "notes": ["A learned potential took the relaxation's first steps, and DFT finished it. No distortion of lower symmetry was looked for, except any that an order of spins or orbitals brings, so the crystal may be unstable against one.", "The hull is built from a list of measured and predicted phases of these elements, in the same method. Most of those were relaxed by a learned potential and then loosely by DFT, which in a few left the potential's cell as it was.", "The energies of the metals with a U, and of O₂, F₂ and Cl₂, each have a shift that is fitted to measured formation enthalpies.", "In our tests on fluorides of Cr and Co, the method favoured the metal's higher valence by about 0.2 eV per metal atom, which bears on the energy above the hull.", "The formation energy is relative to bcc K, bcc Li, Mn's fitted energy and F₂'s fitted energy.", "Our list of phases has no other structure of this formula, so none was compared.", "Its gap is called direct or indirect in the zone of the magnetic cell, which is twice as large as the crystal's primitive cell and folds its bands.", "In our tests on five chlorides and bromides, the gap in r²SCAN with a U was up to 1.5 eV too narrow. We have tested no fluoride, whose gap may be several eV too narrow.", "r²SCAN+U can choose the wrong magnetic order, or give one to a crystal that really has none."], "structure": {"cell": {"a": 7.838}, "sites": [["K", "2a", 0, 0, 0], ["Li", "6b", 0, 0.5, 0.5], ["Mn", "8c", 0.25, 0.25, 0.25], ["F", "24g", 0, 0.1715, 0.3165]], "relaxed_in": "r²SCAN+U (U = 1.7 eV on Mn)", "before_relaxation": {"source": "a calculated one from the Alexandria database", "space_group": "Im-3", "cell": {"a": 7.961}, "sites": [["K", "2a", 0, 0, 0], ["Li", "6b", 0, 0.5, 0.5], ["Mn", "8c", 0.25, 0.25, 0.25], ["F", "24g", 0, 0.1727, 0.3155]]}}, "values": {"formation_energy_eV_per_atom": -3.004, "energy_above_hull_meV_per_atom": 39, "band_gap_eV": 4.31, "gap_is_direct": false, "least_direct_gap_eV": 4.39, "density_g_per_cm3": 3.5, "volume_Å3_per_atom": 12.04, "magnetic_order": "antiferromagnetic", "kind_of_order_is_decided_in_this_method": true, "net_moment_μB_per_formula_unit": 0.0, "dimensions_of_bonding": 3, "is_polar": false, "nearest_neighbours_Å": {"Li–F": 1.97, "Mn–F": 2.12, "K–F": 2.82}, "neighbours": {"K": "12 F at 2.82 Å [KF₁₂ icosahedron]", "Li": "4 F at 1.97 Å [LiF₄ square, angles 86 to 94°]", "Mn": "6 F at 2.12 Å [MnF₆ octahedron]", "F": "1 Li at 1.97 Å, 2 Mn at 2.12 Å and 1 K at 2.82 Å"}, "shortest_distances_of_other_pairs_Å": {"K–Mn": 3.39, "Li–Mn": 3.39, "K–Li": 3.92, "Li–Li": 3.92, "Mn–Mn": 3.92}, "lowest_mixture_of_other_formulas": [{"formula": "MnF2", "space_group": "P4_2/mnm", "share_of_atoms": 0.45, "formation_energy_eV_per_atom": -2.953, "structure_is_from": "the Materials Project"}, {"formula": "LiF", "space_group": "Fm-3m", "share_of_atoms": 0.3, "formation_energy_eV_per_atom": -3.182, "structure_is_from": "the Materials Project"}, {"formula": "KMnF3", "space_group": "Pm-3m", "share_of_atoms": 0.25, "formation_energy_eV_per_atom": -3.035, "structure_is_from": "the Materials Project"}], "energy_above_that_mixture_meV_per_atom": 39}, "notes_on_the_results": {"notes": ["Through its 4 F, Li shares corners with 8 Mn. Through its 6 F, Mn shares corners with 6 Li and 6 Mn (Mn–F–Mn 135°). That count leaves out K.", "Occupations of the d shells' natural orbitals, out of 1 for each spin, with U = 1.7 eV on Mn: Mn, majority 1.00 × 3, 0.99 × 2 and minority 0.07 × 2, 0.02 × 3."]}, "run_times": {"relaxation_and_ground_state": ["The learned potential PET-OMat, first guess at the structure, which DFT may not use (20 atoms): 6 s on 4 vCPUs (AMD EPYC).", "r²SCAN+U single point, 6 runs (spin-polarised): from 13 s (20 atoms, 32 k-points, light settings) to 32 s (40 atoms, 16 k-points, light settings) on 4 vCPUs (Intel Xeon), summing to 2.0 min.", "r²SCAN+U single point, 2 runs (spin-polarised): 8 s (20 atoms, 6×6×6 k-mesh) and 18 s (40 atoms, 108 k-points) on 16 vCPUs (Intel Xeon).", "r²SCAN+U relaxation (20 atoms, 32 k-points, spin-polarised, 5 steps): 24 s on 4 vCPUs (Intel Xeon).", "r²SCAN+U single point with band energies, 2 runs (40 atoms, 108 k-points, spin-polarised): 23 s (bands at 14 k-points) and 47 s (bands at 23 k-points) on 16 vCPUs (Intel Xeon).", "Together these used 36 vCPU-minutes."]}}